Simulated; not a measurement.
{"formula": "Na4BiIn3S8", "space_group": "R-3m", "property": "Bader charges", "method": {"name": "r²SCAN, with Bader's analysis of the density", "program": "our DFT code", "known_error": "In our tests on over 100 crystals, our DFT code's and VASP's mean charges of an element differed by 0.01 e in the median, and by about 0.3 e at most, in perchlorates, where our DFT code's match a calculation with all the electrons."}, "notes": ["A Bader charge is not an oxidation state: in a salt it's usually smaller, and in an alloy it also counts how the atoms share the space.", "Our own script averages the atoms' charges, and gives any maximum of the density on a bond between two like atoms of a non-metal or metalloid to those atoms.", "The values leave out spin–orbit coupling."], "caution": "The crystal's structure or ground state is in some doubt; see the notes after the results.", "values": {"mean_charges_e": {"Na": 0.86, "Bi": 1.4, "In": 1.45, "S": -1.15}, "mean_basin_volumes_Å3": {"Na": 9.4, "Bi": 20.7, "In": 15.3, "S": 30.5}}, "structure": {"cell": {"a": 7.765, "c": 20.01}, "sites": [["Na", "3a", 0, 0, 0], ["Na", "9e", 0.5, 0, 0], ["Bi", "3b", 0, 0, 0.5], ["In", "9d", 0.5, 0, 0.5], ["S", "6c", 0, 0, 0.2393], ["S", "18h", 0.1595, 0.8405, 0.0912]], "relaxed_in": "r²SCAN", "starting_structure": "a calculated one from the Alexandria database"}, "ground_state": {"method": "r²SCAN", "program": "our DFT code", "energy_above_hull_meV_per_atom": 15, "magnetic_order": "none"}, "notes_on_the_results": {"notes": ["The remaining notes are on the crystal's structure and ground state.", "Spin–orbit coupling narrows the gap in r²SCAN little, if at all. In our tests on such compounds of Pb, Bi or Po, that gap was typically 20 to 30% narrower than HSE06's, which may itself be too wide."]}, "run_times": {"this_property": ["Our DFT code, r²SCAN single point with Bader charges (16 atoms, 5×5×5 k-mesh): 41 s on 4 vCPUs (Intel Xeon)."]}}